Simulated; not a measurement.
{"material": "amorphous SiO₂/largely crystalline HfO₂ with an oxide layer of 75% Ca and 25% Sn", "family": "dipole layers between amorphous silica and largely crystalline hafnia", "design": {"dopant": "Sn", "codopant": "Ca", "share": 75}, "added_cations_1e14_per_cm2": {"Ca": 5.44, "Sn": 1.81}, "method": "Learned potentials made this structure. NEP89 quenched the two films, and PET-MAD relaxed them, and then, with every mass set to 25 u, melted the middle of the stack at 5000 K, held it at 3200 K for 4.5 ps, cooled it to 1400 K in 9 ps and then to 100 K, and relaxed it. r²SCAN at 500 eV (PAW, Γ point, dipole correction) then relaxed it for up to 12 steps, towards 0.12 eV/Å. Atoms tagged 0 stayed where the potentials put them, and those tagged 2 moved as one body. The undoped stacks' and crystalline oxides' values were calculated beforehand in the DFT code, with the same PAW files. A threshold shift is the vacuum step of a blank, which is the same stack with a layer of HfO₂, less this stack's.", "check_against_measurements": "This method missed its check: for six elements, differences between mean shifts were 0.32 V off, where 0.25 was allowed and predicting no change gives 0.44. That supports a large change's direction, and not its size. The other quantities are unchecked. No measured shift was compared for Ca. No measured shift was compared for Sn.", "limits": "There is no silicon channel, gate metal or fixed charge, and the layer was put at the interface by hand. The potentials have no explicit long-range electrostatics. PET-MAD's energies favour large dipoles more than r²SCAN's do, so it probably exaggerates differences between layers. The slab's free faces can set its gap. The melt's height is fixed by an assumed volume for each oxide, which the added thickness mostly repeats.", "note": "This is one small glass. Its step scatters from glass to glass by 0.6 to 1.2 V, depending on the layer, so only the mean of many is a prediction. A state's shares are as the DFT code divides it among the atoms, and another division would give other shares.", "zero_of_the_shifts": "The blank only adds HfO₂ to HfO₂, which should shift nothing, yet its vacuum step lies 0.26 ± 0.05 V from that of the stack with no layer, for an unknown cause. So the zero of these shifts is unsure by about that much, and those from the blank were mostly more negative than the measured ones.", "threshold_shift_of_all_cells_V": {"mean": -0.666, "standard_error": 0.08, "cells": 123, "mean_from_the_stack_with_no_layer": -0.394}, "r2SCAN": {"vacuum_step_hafnia_less_silica_eV": -0.475, "slab_gap_eV": 4.158, "highest_filled_state_shares": {"O": 0.95, "Si": 0.01, "Hf": 0.04, "Ca": 0.0, "Sn": 0.0}, "lowest_empty_state_shares": {"O": 0.58, "Si": 0.04, "Hf": 0.13, "Ca": 0.05, "Sn": 0.2}, "threshold_shift_V": -1.045, "largest_force_left_eV_per_angstrom": 0.088, "dopants": {"Ca": {"effective_coordination_number": 4.96, "oxygen_bond_angstrom": 2.343, "share_of_its_oxygens_on_Si": 0.57, "share_of_its_oxygens_on_Hf": 0.62}, "Sn": {"effective_coordination_number": 5.42, "oxygen_bond_angstrom": 2.049, "share_of_its_oxygens_on_Si": 0.36, "share_of_its_oxygens_on_Hf": 0.91}}, "Si_O_Si_bridges": 39, "oxygens_on_one_Si": 20, "O_O_bonds": 0}, "structure_from_the_learned_potentials": {"cell_angstrom": [10.5, 10.5, 29.0], "elements": "O Si O Si O O O Si O O Si Si O O Si Si O Si O Si O O O O O O Si O O Si Si O Si O O O O O O O O O Si O Si Si Si Si O O O O O O O O Si Si O O O O Si Si O O Si O O O O Si O O Hf O Hf O O O O O O O Hf Hf O Hf O O O O O O O O O O O Hf O Hf O O O Hf Hf O Hf O Hf O O O O Hf O O O O O Hf Hf Hf O Hf O Hf O O O O O Hf Hf O Hf Hf Hf O Hf O Hf O Ca O O O Ca Sn O Sn Ca O O Ca O O Ca Ca O O", "tags": "100110101110011100010110001110011100100000011001011110001000101100111110121121111111111222122111222222212111222122212121222111112221211222211122111111111111111111", "positions_angstrom": [[3.164, 2.291, 18.022], [8.084, 5.656, 6.67], [2.458, 1.23, 7.866], [1.408, 2.232, 11.086], [4.051, 5.987, 9.969], [4.621, 7.228, 5.575], [2.276, 3.045, 9.952], [8.967, 0.831, 7.254], [3.864, 7.212, 12.265], [5.691, 8.047, 10.48], [3.454, 3.51, 12.663], [7.81, 8.662, 6.872], [7.625, 8.585, 8.505], [8.579, 7.427, 10.642], [3.049, 6.223, 11.278], [6.516, 9.126, 9.602], [8.011, 5.58, 8.299], [2.859, 3.557, 5.837], [8.404, 7.239, 6.343], [8.636, 8.895, 11.393], [5.014, 1.647, 7.313], [8.192, 8.217, 15.53], [10.391, 2.749, 11.227], [6.356, 9.006, 6.24], [0.539, 3.223, 8.035], [4.599, 8.04, 8.039], [6.85, 2.503, 16.072], [9.011, 4.905, 10.667], [6.198, 6.0, 12.12], [5.016, 5.669, 5.989], [3.93, 6.607, 8.465], [7.4, 9.833, 10.807], [1.231, 7.392, 9.277], [4.911, 3.198, 12.046], [9.648, 1.973, 6.306], [4.716, 5.544, 7.567], [1.321, 0.757, 10.417], [10.43, 6.488, 9.022], [6.643, 5.344, 5.905], [5.637, 10.237, 8.828], [2.336, 6.854, 8.223], [2.965, 3.714, 7.449], [6.07, 1.26, 8.46], [7.789, 3.193, 12.016], [5.501, 7.426, 12.005], [10.417, 3.417, 6.516], [4.815, 8.59, 6.509], [9.082, 9.181, 14.517], [9.85, 0.458, 8.549], [9.941, 9.71, 10.982], [4.946, 9.245, 16.327], [3.729, 3.883, 14.179], [1.746, 7.029, 10.773], [3.967, 4.629, 5.242], [7.546, 1.38, 7.813], [0.984, 8.976, 9.114], [1.565, 8.811, 18.553], [3.644, 0.997, 6.724], [3.87, 9.921, 6.294], [9.304, 4.615, 6.285], [6.701, 2.179, 14.514], [1.226, 3.705, 5.534], [8.978, 6.142, 9.642], [9.278, 3.767, 11.88], [8.76, 9.914, 6.467], [3.258, 1.998, 5.478], [0.254, 10.28, 9.712], [5.693, 8.539, 13.193], [6.056, 2.141, 9.782], [9.948, 4.183, 13.287], [8.506, 8.971, 12.994], [2.073, 2.758, 8.401], [3.042, 7.573, 18.028], [3.268, 9.087, 21.936], [1.021, 7.787, 15.931], [0.422, 5.941, 15.529], [1.515, 7.973, 22.221], [1.567, 7.753, 20.069], [4.84, 2.465, 20.059], [7.594, 5.584, 17.824], [1.516, 9.508, 16.929], [8.56, 2.475, 20.16], [6.526, 7.881, 17.96], [6.718, 3.284, 18.757], [3.215, 6.248, 19.567], [3.319, 1.123, 19.649], [2.719, 4.827, 11.958], [10.266, 0.06, 23.324], [8.515, 4.157, 23.75], [5.014, 4.157, 23.758], [5.415, 6.46, 15.338], [8.517, 1.351, 23.699], [1.518, 9.411, 23.748], [8.589, 5.199, 20.02], [2.739, 7.374, 15.045], [2.948, 9.762, 19.013], [10.265, 9.087, 21.935], [8.514, 9.409, 23.75], [5.015, 6.6, 23.701], [3.267, 5.307, 23.326], [10.263, 1.31, 21.74], [3.268, 0.056, 23.327], [1.513, 6.601, 23.693], [8.576, 7.698, 20.061], [1.512, 1.353, 23.697], [8.634, 3.825, 18.528], [10.009, 0.96, 19.71], [3.049, 4.82, 17.811], [6.766, 0.058, 23.327], [3.268, 3.837, 21.935], [8.514, 2.722, 22.224], [6.637, 1.332, 17.198], [6.762, 3.838, 21.937], [3.267, 1.31, 21.744], [5.016, 9.408, 23.754], [7.2, 6.608, 16.191], [6.76, 6.561, 21.745], [9.024, 0.098, 15.286], [6.763, 9.089, 21.934], [10.252, 2.231, 18.181], [10.265, 6.559, 21.74], [8.514, 7.973, 22.224], [6.764, 5.306, 23.328], [4.537, 8.109, 14.806], [5.059, 5.323, 19.352], [10.279, 6.412, 19.594], [4.963, 7.732, 20.075], [1.402, 3.609, 18.35], [1.518, 4.159, 23.75], [3.267, 6.56, 21.743], [5.019, 1.351, 23.703], [5.251, 0.07, 19.235], [8.517, 6.598, 23.694], [4.79, 3.676, 18.189], [6.943, 6.55, 19.578], [10.267, 3.835, 21.935], [5.016, 7.97, 22.225], [1.517, 2.721, 22.223], [10.267, 5.307, 23.323], [1.542, 2.264, 20.05], [6.749, 1.404, 19.5], [8.037, 5.343, 14.981], [5.015, 2.72, 22.227], [6.764, 1.312, 21.743], [0.425, 0.984, 16.221], [0.545, 9.958, 19.205], [0.126, 8.731, 14.485], [8.401, 3.151, 16.42], [6.472, 1.474, 12.228], [4.694, 8.835, 18.331], [1.528, 5.109, 19.851], [9.779, 4.342, 15.273], [6.25, 4.244, 10.521], [5.704, 3.692, 16.396], [2.325, 2.315, 12.421], [2.576, 5.018, 15.541], [0.391, 7.597, 17.966], [0.908, 3.313, 16.076], [6.066, 4.391, 13.896], [7.595, 9.862, 17.053], [10.308, 4.908, 18.077], [8.269, 0.137, 19.112]]}, "structure_after_r2SCAN": {"cell_angstrom": [10.5, 10.5, 29.0], "elements": "O Si O Si O O O Si O O Si Si O O Si Si O Si O Si O O O O O O Si O O Si Si O Si O O O O O O O O O Si O Si Si Si Si O O O O O O O O Si Si O O O O Si Si O O Si O O O O Si O O Hf O Hf O O O O O O O Hf Hf O Hf O O O O O O O O O O O Hf O Hf O O O Hf Hf O Hf O Hf O O O O Hf O O O O O Hf Hf Hf O Hf O Hf O O O O O Hf Hf O Hf Hf Hf O Hf O Hf O Ca O O O Ca Sn O Sn Ca O O Ca O O Ca Ca O O", "tags": "100110101110011100010110001110011100100000011001011110001000101100111110121121111111111222122111222222212111222122212121222111112221211222211122111111111111111111", "positions_angstrom": [[3.053, 2.132, 17.777], [8.084, 5.656, 6.67], [2.458, 1.23, 7.866], [1.348, 2.201, 11.045], [4.023, 5.962, 9.961], [4.621, 7.228, 5.575], [2.248, 3.036, 9.952], [8.967, 0.831, 7.254], [3.878, 7.178, 12.248], [5.672, 8.021, 10.422], [3.388, 3.472, 12.599], [7.81, 8.662, 6.872], [7.625, 8.585, 8.505], [8.55, 7.403, 10.601], [3.024, 6.208, 11.272], [6.504, 9.116, 9.583], [8.011, 5.58, 8.299], [2.859, 3.557, 5.837], [8.404, 7.239, 6.343], [8.609, 8.866, 11.346], [5.014, 1.647, 7.313], [8.271, 8.076, 15.444], [10.311, 2.662, 11.107], [6.356, 9.006, 6.24], [0.539, 3.223, 8.035], [4.599, 8.04, 8.039], [6.767, 2.371, 15.87], [9.044, 4.886, 10.638], [6.192, 5.964, 12.032], [5.016, 5.669, 5.989], [3.93, 6.607, 8.465], [7.382, 9.822, 10.778], [1.228, 7.394, 9.275], [4.817, 3.186, 11.924], [9.648, 1.973, 6.306], [4.716, 5.544, 7.567], [1.331, 0.717, 10.404], [10.43, 6.488, 9.022], [6.643, 5.344, 5.905], [5.637, 10.237, 8.828], [2.336, 6.854, 8.223], [2.965, 3.714, 7.449], [6.07, 1.26, 8.46], [7.717, 3.18, 11.905], [5.518, 7.397, 11.945], [10.417, 3.417, 6.516], [4.815, 8.59, 6.509], [9.044, 9.112, 14.412], [9.85, 0.458, 8.549], [9.912, 9.696, 10.967], [4.839, 9.14, 16.137], [3.695, 3.776, 14.117], [1.743, 7.044, 10.772], [3.967, 4.629, 5.242], [7.546, 1.38, 7.813], [0.984, 8.976, 9.114], [1.468, 8.656, 18.346], [3.644, 0.997, 6.724], [3.87, 9.921, 6.294], [9.304, 4.615, 6.285], [6.604, 2.054, 14.313], [1.226, 3.705, 5.534], [8.981, 6.124, 9.632], [9.224, 3.695, 11.796], [8.76, 9.914, 6.467], [3.258, 1.998, 5.478], [0.239, 10.266, 9.71], [5.697, 8.53, 13.101], [6.036, 2.134, 9.772], [9.933, 4.028, 13.196], [8.423, 8.866, 12.928], [2.073, 2.758, 8.401], [2.943, 7.412, 17.79], [3.162, 8.902, 21.698], [0.934, 7.7, 15.719], [0.312, 5.865, 15.314], [1.409, 7.788, 21.983], [1.472, 7.583, 19.834], [4.725, 2.296, 19.814], [7.508, 5.441, 17.608], [1.429, 9.394, 16.738], [8.466, 2.307, 19.927], [6.418, 7.731, 17.735], [6.617, 3.13, 18.554], [3.111, 6.079, 19.331], [3.199, 0.97, 19.411], [2.653, 4.828, 11.961], [10.16, -0.125, 23.086], [8.408, 3.973, 23.512], [4.907, 3.972, 23.52], [5.368, 6.388, 15.136], [8.411, 1.167, 23.461], [1.412, 9.227, 23.51], [8.483, 5.03, 19.804], [2.648, 7.254, 14.853], [2.856, 9.594, 18.813], [10.159, 8.903, 21.697], [8.408, 9.225, 23.512], [4.909, 6.415, 23.463], [3.161, 5.122, 23.088], [10.156, 1.125, 21.502], [3.162, -0.128, 23.089], [1.406, 6.417, 23.455], [8.469, 7.531, 19.816], [1.405, 1.168, 23.459], [8.529, 3.664, 18.321], [9.905, 0.793, 19.477], [2.96, 4.673, 17.612], [6.66, -0.127, 23.088], [3.162, 3.653, 21.697], [8.408, 2.537, 21.986], [6.507, 1.205, 16.981], [6.656, 3.654, 21.699], [3.161, 1.126, 21.506], [4.91, 9.224, 23.516], [7.145, 6.51, 16.009], [6.654, 6.376, 21.506], [8.912, 0.024, 15.165], [6.657, 8.904, 21.696], [10.166, 2.063, 17.951], [10.159, 6.375, 21.502], [8.408, 7.788, 21.986], [6.658, 5.122, 23.09], [4.437, 8.009, 14.62], [4.965, 5.149, 19.123], [10.16, 6.262, 19.355], [4.864, 7.556, 19.836], [1.304, 3.458, 18.128], [1.412, 3.975, 23.512], [3.161, 6.376, 21.505], [4.913, 1.166, 23.465], [5.151, -0.087, 19.005], [8.411, 6.414, 23.456], [4.696, 3.507, 17.955], [6.827, 6.383, 19.352], [10.16, 3.651, 21.697], [4.909, 7.786, 21.987], [1.411, 2.537, 21.985], [10.16, 5.123, 23.085], [1.44, 2.105, 19.818], [6.643, 1.25, 19.288], [7.96, 5.225, 14.803], [4.908, 2.536, 21.989], [6.658, 1.128, 21.505], [0.371, 0.874, 16.007], [0.453, 9.793, 19.013], [0.107, 8.753, 14.294], [8.313, 3.001, 16.217], [6.4, 1.436, 12.104], [4.585, 8.681, 18.119], [1.409, 4.954, 19.61], [9.692, 4.246, 15.158], [6.188, 4.247, 10.441], [5.644, 3.573, 16.186], [2.236, 2.298, 12.39], [2.462, 4.943, 15.374], [0.29, 7.464, 17.742], [0.836, 3.221, 15.906], [5.997, 4.312, 13.788], [7.453, 9.732, 16.868], [10.187, 4.756, 17.832], [8.159, -0.014, 18.884]]}, "run_times": ["melt and quench of 2 cells with the learned potential PET-MAD, 64 runs (162 atoms): 1,901 to 6,134 s each on 4 vCPUs (AMD EPYC, Intel Xeon).", "r²SCAN relaxation, 128 runs (162 atoms): 123 to 1,045 s each on 16 vCPUs (AMD EPYC, Intel Xeon).", "HSE06 single point, 4 runs (162 atoms): 644 to 1,051 s each on 16 vCPUs (Intel Xeon)."]}